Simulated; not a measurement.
{"formula": "CdS", "space_group": "F-43m", "property": "relaxed structure and ground state", "method": {"name": "PBE+D3", "program": "dft", "in_general": "The crystal is relaxed with density functional theory in a plane-wave PAW code, using PBE+D3, with spin. That is PBE, a GGA functional, with the D3(BJ) correction for dispersion forces. DFT starts from a learned potential's guess (PET-MAD or PET-OMat) where that lies near the starting structure, and from the starting structure too where the guess goes far. A few collinear magnetic orders are tried wherever a moment survives, and the relaxation keeps the starting symmetry unless such an order lowers it. All this is at 0 K, for perfectly ordered crystals, without zero-point energy, spin–orbit coupling or a Hubbard U."}, "values": {"volume_Å3_per_atom": 25.07, "density_g_per_cm3": 4.79, "formation_energy_eV_per_atom": -0.639, "band_gap_eV": 1.12, "least_direct_gap_eV": 1.12, "magnetic_order": "none"}, "structure": {"cell": {"a": 5.853}, "sites": [["Cd", "4a", 0, 0, 0], ["S", "4c", 0.25, 0.25, 0.25]], "relaxed_in": "PBE+D3", "starting_structure": "a measured one from the Crystallography Open Database", "before_relaxation": {"space_group": "F-43m", "cell": {"a": 5.81}, "sites": [["Cd", "4a", 0, 0, 0], ["S", "4c", 0.25, 0.25, 0.25]]}}, "measured": ["Measured at an unlisted temperature: a = 5.810 Å (Angewandte Chemie (German Edition) 46, 538, 1933; COD 1011251). Cells that old were often given in kX units, and so may be 0.2% too short. The relaxed volume is 2.2% larger."], "notes_on_the_results": {"notes": ["Relaxed CdS: space group F-43m, 2 atoms in the primitive cell, 25.07 Å³ per atom, 4.79 g/cm³", "Neighbours: Cd has 4 S at 2.53 Å [CdS₄ tetrahedron]. S has 4 Cd at 2.53 Å.", "Formation energy: −0.639 eV per atom, from hcp Cd (space group P6_3/mmc) and orthorhombic S₈ (space group Fddd).", "Magnetism: no moments survive from a start with parallel spins.", "Band gap (PBE+D3): 1.12 eV, direct, at Γ."]}, "run_times": {"this_calculation": ["PBE+D3 single point, 2 runs (2 atoms): 2 s (9×9×9 k-mesh) and 3 s (6×6×6 k-mesh, spin-polarised) on 4 vCPUs (Intel Xeon).", "PBE+D3 relaxation (2 atoms, 6×6×6 k-mesh, 3 steps): 3 s on 4 vCPUs (Intel Xeon).", "PBE+D3 single point with band energies, 2 runs (2 atoms, 6×6×6 k-mesh): 1 s (bands at 2 k-points) and 2 s (bands at 45 k-points) on 4 vCPUs (Intel Xeon).", "s-dftd3, D3 dispersion energies at several volumes (2 atoms): 1 s on 4 vCPUs (AMD EPYC).", "Together these used 48 vCPU-seconds."]}}